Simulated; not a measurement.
{"formula": "Pb2MgPuO8", "space_group": "Cmmm", "property": "refractive index and optical absorption", "method": {"name": "r²SCAN by independent particles, moved to HSE06's gap, without excitons, local fields, phonons or spin–orbit coupling", "program": "dft", "known_error": "We have no test on magnets, and in our tests on 54 other crystals with direct gaps over 1.2 eV, it missed the refractive index measured below the gap by 3% on average."}, "notes": ["Spin–orbit coupling, which is left out, splits a partly filled f shell, and may change the gap and this spectrum markedly.", "The onsets share the error of HSE06's gap. We have no test on such magnets, and in our tests on four magnetic dioxides of actinides HSE06 missed the measured gap by 0.3 eV on average.", "The remaining notes are on the crystal's structure and ground state.", "A partly filled 5f shell has several states in r²SCAN, and a calculation can end in one that is up to 0.1 eV per atom above the lowest, with another gap and another ranking of the magnetic orders.", "r²SCAN puts the filled 5f levels of plutonium too high and the empty ones too low, so the real gap may be much wider than r²SCAN's, as it was by 1.5 to 2 eV in our tests of three dioxides.", "r²SCAN can choose the wrong magnetic order, or give one to a crystal that really has none."], "caution": "Some of these results are doubtful; see the notes after them.", "values": {"refractive_index_at_long_wavelengths": 2.19, "electronic_permittivity": 4.8, "refractive_index_at_589_nm": 2.28, "refractive_index_at_589_nm_by_polarisation": {"along a": 2.22, "along b": 2.2, "along c": 2.43}, "birefringence_at_long_wavelengths": 0.205, "birefringence_at_589_nm": 0.234, "abbe_number": 16, "onset_of_direct_absorption_at_1_per_μm_eV": 2.94, "onset_above_band_gap_eV": 0.29, "onset_of_direct_absorption_at_10_per_μm_eV": 3.77, "direct_absorption_at_589_nm_per_μm": 0, "efficiency_of_an_ideal_solar_cell_0.5_μm_thick_by_direct_absorption_percent": 4.6}, "structure": {"cell": {"a": 7.103, "b": 7.107, "c": 6.464}, "sites": [["Pb", "4k", 0, 0, 0.2431], ["Mg", "2b", 0.5, 0, 0], ["Pu", "2c", 0.5, 0, 0.5], ["O", "4g", 0.202, 0, 0], ["O", "4h", 0.193, 0, 0.5], ["O", "8n", 0, 0.3165, 0.2646]], "relaxed_in": "r²SCAN", "starting_structure": "a calculated one from the Alexandria database"}, "ground_state": {"method": "r²SCAN", "program": "dft", "energy_above_hull_meV_per_atom": 55, "magnetic_order": "antiferromagnetic"}, "notes_on_the_results": {"notes": ["Every transition is moved up by 1.66 eV, which makes the least direct gap 2.79 eV, as in HSE06. The band gap in HSE06 is 2.65 eV, and without phonons nothing is absorbed between the two.", "The transition across r²SCAN's least direct gap is forbidden or nearly so: its Kane energy 2|p|²/m is under 0.01 eV. The first transition at that point whose mean Kane energy is 1 eV or more lies 3.03 eV higher.", "Some polarisation reaches 1 per μm at 2.80 eV, and at 3.42 eV all of them do, a spread of 0.62 eV. By axis, it is first reached at 3.32 eV along a, 3.03 eV along b and 2.80 eV along c. In between, the strongest absorption falls back to 1.0 per μm, at 3.31 eV.", "Up to 10 eV, the mean ε₂, smoothed by 0.1 eV, has peaks of 3.1 at 4.4 eV and 6.6 at 6.0 eV.", "Sunlight (AM1.5G) offers 4.5 mA/cm² above the band gap of 2.65 eV, of which a film 500 nm thick on a mirror, with no reflection at its front, absorbs 2.1 by direct transitions. With only the radiative loss of a perfect absorber with that gap, a film's efficiency would be 4.6%. That is as uncertain as the absorption near the edge.", "The shift exceeds the gap that it corrects, so the strength of the absorption near the edge is uncertain. Where that absorption is strong, the index is uncertain too, even at long wavelengths. In a magnet one shift for all transitions is crude, and those within an ion's own shell, which colour many such crystals, are missing. With Pb and Pu, spin–orbit coupling could lower the edge by anything from almost nothing to about 1.2 eV, and no value from this spectrum is corrected for that. If p, d or f levels of Pb and Pu form a band edge, spin–orbit coupling mixes them, which can brighten a weak or forbidden transition, though not one that parity forbids, and can shrink the spread between polarisations. r²SCAN misplaces the f levels of Pu, so the transitions from or to them are unreliable.", "The remaining notes are on the crystal's structure and ground state.", "The ground state's moments on plutonium are the spins alone, without the orbital moments that spin–orbit coupling brings. The real moments on plutonium, and their order, may be quite different, or they may vanish."]}, "run_times": {"this_property": ["HSE06 single point with band energies, 2 runs (24 atoms, 3×3×3 k-mesh, bands at 7 k-points, spin-polarised): 8.6 to 12 min each on 16 vCPUs (Intel Xeon).", "PBEsol+U single point, 2 runs (24 atoms, 2×2×2 k-mesh, spin-polarised): 23 to 26 s each on 4 vCPUs (Intel Xeon).", "PBEsol+U search for the lowest filling of the orbitals (24 atoms, 2×2×2 k-mesh, spin-polarised, light settings): 3.9 min on 4 vCPUs (Intel Xeon).", "r²SCAN single point with independent-particle optics, 2 runs (24 atoms, 128 k-points, spin-polarised): 51 s (1 k-point for the optics, 55 empty bands) and 4.0 min (95 empty bands, k·p interpolation between the k-points) on 16 vCPUs.", "Together these used 7.2 vCPU-hours."]}}